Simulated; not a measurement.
{"formula": "Hg5TeS4", "space_group": "P3m1", "property": "vacancy", "of": {"defect": "Hg vacancy", "charge": 0}, "method": {"name": "r²SCAN+rVV10 supercell, relaxed in a fixed cell", "program": "dft", "known_error": "In 25 pure metals the vacancy's energy was 0.3 eV from the measured one on average and up to 1.1 eV off; no alloy or metallic compound was checked, and of magnetic compounds only two oxides, whose O vacancies were 0.3 and 0.9 eV too high."}, "notes": ["An element's sites are numbered in the order in which the structure lists them.", "The values leave out spin–orbit coupling."], "caution": "The crystal's structure or ground state is in some doubt; see the notes after the results.", "values": {"formation_energy_with_its_atom_put_in_its_element_eV": null, "element_as": null, "change_of_net_moment_muB": null}, "structure": {"cell": {"a": 4.249, "c": 34.92}, "sites": [["Hg", "1a", 0, 0, 0], ["Hg", "1a", 0, 0, 0.1915], ["Hg", "1a", 0, 0, 0.3826], ["Hg", "1a", 0, 0, 0.5746], ["Hg", "1a", 0, 0, 0.7882], ["Hg", "1b", "1/3", "2/3", 0.0958], ["Hg", "1b", "1/3", "2/3", 0.2871], ["Hg", "1b", "1/3", "2/3", 0.4782], ["Hg", "1b", "1/3", "2/3", 0.6926], ["Hg", "1b", "1/3", "2/3", 0.9052], ["Te", "1a", 0, 0, 0.6558], ["Te", "1a", 0, 0, 0.8685], ["S", "1a", 0, 0, 0.0732], ["S", "1a", 0, 0, 0.2651], ["S", "1a", 0, 0, 0.4566], ["S", "1b", "1/3", "2/3", 0.1692], ["S", "1b", "1/3", "2/3", 0.3609], ["S", "1b", "1/3", "2/3", 0.5523], ["S", "1b", "1/3", "2/3", 0.7646], ["S", "1b", "1/3", "2/3", 0.9771]], "relaxed_in": "r²SCAN+rVV10", "starting_structure": "a calculated one from the Alexandria database"}, "ground_state": {"method": "r²SCAN+rVV10", "program": "dft", "energy_above_hull_meV_per_atom": 63, "magnetic_order": "none"}, "notes_on_the_results": {"notes": ["Its energy isn't settled. It seems to shift the Fermi level of so small a supercell, which can make its energy far too high. In a supercell of 80 atoms that repeats every 8.5 Å, the calculation gave 0.39 eV for the vacancy on Hg10, against solid Hg (space group R-3m). A lone vacancy's energy in this crystal may be very different, so nothing here counts as a value. A learned potential (PET-OMat) gave DFT its first guess.", "The remaining notes are on the crystal's structure and ground state.", "The ground state's bands, in r²SCAN+rVV10, touch or overlap only slightly, and that functional can close a real gap."]}, "run_times": {"this_property": ["The learned potential PET-OMat, relaxations of a supercell with a vacancy (79 atoms, 10 defect positions): 87 s on 16 vCPUs (AMD EPYC).", "r²SCAN+rVV10 relaxation in a fixed cell, 5 runs (16 k-points): from 82 s (79 atoms, 5 steps) to 1.8 min (79 atoms, 8 steps) on 16 vCPUs (AMD EPYC), summing to 7.6 min.", "r²SCAN+rVV10 relaxation in a fixed cell, 2 runs (79 atoms, 16 k-points, 7 steps): 7 s each on one H100 GPU.", "r²SCAN+rVV10 single point, 3 runs: from 40 s (20 atoms, 392 k-points) to 2.7 min (79 atoms, 98 k-points) on 16 vCPUs (AMD EPYC), summing to 5.8 min.", "r²SCAN+rVV10 single point, 4 runs: from 34 s (20 atoms, 64 k-points) to 4.0 min (79 atoms, 16 k-points) on 4 vCPUs (Intel Xeon), summing to 10 min.", "Together these used 4.6 vCPU-hours and 14 s of an H100.", "Its runs, timed or not, include those on the perfect crystal, but not any shared ones behind its element's energy."]}}